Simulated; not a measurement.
{"series": "Core levels of the products of the adsorption of fluorinating gases on bare Rh(111)", "what_changes": "the gas", "about": "These values are gathered from the members' own records, and the series may have further members that aren't given here. A pair of members is compared in the methods that have both. The methods disagree on it if two put it in opposite orders, each by more than any stated margin, and it's otherwise too close to tell if one is within that margin. Signs are counted likewise. A percentage is null where the mean size is within the margin. Agreement between methods doesn't show that they're right.", "quantities": [{"quantity": "F 1s binding energy from the Fermi level, in eV", "methods_and_checks": ["Plane-wave PAW DFT in VASP 6.6.1, as the difference of total energies with and without a core hole, corrected on a surface for the hole's periodic images. Each functional takes the same structure, which r²SCAN+rVV10 in our DFT code relaxed, mostly from a learned potential's proposal. Each element's binding energies are tied to one measured line, so the functionals' agreement on their size shows little, and it's their changes between members that test them. The runs have a frozen core, and on our test molecules r²SCAN's 2p shifts of Al, Si, P and S were on average 6 to 7% larger than all-electron PySCF's, by up to 0.6 eV, and some metals' were off by as large a share or more. A small shift whose initial- and final-state parts nearly cancel can be off by a larger one. A member with unlike atoms of an element gives the sort that its note names. Unless the quantity names an element, that atom can be of another element from one member to the next, as the one that binds comes first. Outside metals each face has its own zero, its vacuum level, so a change of binding energy between faces includes that of their potentials, and spectra wouldn't show it as it stands. Members can differ in their site and coverage, and their own records have the known errors."], "members": [{"member": "F2", "note": "1s of F, bonded to 3 Rh of the surface; its sort is unchecked against measurements", "r²SCAN": 682.7, "RPBE": 682.74, "PBEsol": 682.85}, {"member": "NF3", "note": "1s of F, bonded to 3 Rh of the surface; its sort is unchecked against measurements", "r²SCAN": 682.63, "RPBE": 682.67, "PBEsol": 682.79}, {"member": "SF6", "note": "1s of F, bonded to 3 Rh of the surface; its sort is unchecked against measurements", "r²SCAN": 682.69, "RPBE": 682.72, "PBEsol": 682.84}, {"member": "ClF3", "note": "1s of F, bonded to 3 Rh of the surface; its sort is unchecked against measurements", "r²SCAN": 682.62, "RPBE": 682.67, "PBEsol": 682.79}, {"member": "XeF2", "note": "1s of F, bonded to 3 Rh of the surface; its sort is unchecked against measurements", "r²SCAN": 682.73, "RPBE": 682.75, "PBEsol": 682.88}], "agreement": {"margin": 0.1, "all methods": {"on_each_member's_sign": {"agree": 5, "disagree": 0}, "on_each_pair's_order": {"agree": 0, "disagree": 0, "too_close_to_tell": 10}}, "RPBE against r²SCAN": {"on_each_member's_sign": {"agree": 5, "disagree": 0}, "on_each_pair's_order": {"agree": 0, "disagree": 0, "too_close_to_tell": 10}, "mean_difference": 0.036, "mean_absolute_difference_as_percent_of_the_mean_size": 0.0, "mean_absolute_difference_in_changes_between_members_as_percent_of_their_mean_size": null}, "PBEsol against r²SCAN": {"on_each_member's_sign": {"agree": 5, "disagree": 0}, "on_each_pair's_order": {"agree": 0, "disagree": 0, "too_close_to_tell": 10}, "mean_difference": 0.156, "mean_absolute_difference_as_percent_of_the_mean_size": 0.0, "mean_absolute_difference_in_changes_between_members_as_percent_of_their_mean_size": null}}}, {"quantity": "shift of the named atom's line from the free molecule's, in eV", "methods_and_checks": ["Plane-wave PAW DFT in VASP 6.6.1, as the difference of total energies with and without a core hole, corrected on a surface for the hole's periodic images. Each functional takes the same structure, which r²SCAN+rVV10 in our DFT code relaxed, mostly from a learned potential's proposal. Each element's binding energies are tied to one measured line, so the functionals' agreement on their size shows little, and it's their changes between members that test them. The runs have a frozen core, and on our test molecules r²SCAN's 2p shifts of Al, Si, P and S were on average 6 to 7% larger than all-electron PySCF's, by up to 0.6 eV, and some metals' were off by as large a share or more. A small shift whose initial- and final-state parts nearly cancel can be off by a larger one. A member with unlike atoms of an element gives the sort that its note names. Unless the quantity names an element, that atom can be of another element from one member to the next, as the one that binds comes first. Outside metals each face has its own zero, its vacuum level, so a change of binding energy between faces includes that of their potentials, and spectra wouldn't show it as it stands. Members can differ in their site and coverage, and their own records have the known errors."], "members": [{"member": "F2", "note": "1s of F, bonded to 3 Rh of the surface; counted from free F2's F bonded to F; its sort is unchecked against measurements", "r²SCAN": -8.91, "RPBE": -8.97, "PBEsol": -8.7}, {"member": "NF3", "note": "1s of F, bonded to 3 Rh of the surface; counted from free NF3's F bonded to N; its sort is unchecked against measurements", "r²SCAN": -7.03, "RPBE": -6.95, "PBEsol": -6.69}, {"member": "SF6", "note": "2p3/2 of S in F3S, bonded to 3 F, and to Rh of the surface; counted from free SF6's S bonded to 6 F; its sort is unchecked against measurements", "r²SCAN": -7.33, "RPBE": -7.19, "PBEsol": -6.93}, {"member": "ClF3", "note": "2p3/2 of Cl, bonded to 3 Rh of the surface; counted from free ClF3's Cl bonded to 3 F; its sort is unchecked against measurements", "r²SCAN": -9.08, "RPBE": -8.85, "PBEsol": -8.57}, {"member": "XeF2", "note": "3d5/2 of Xe, bonded to Rh of the surface; counted from free XeF2's Xe bonded to 2 F; its sort is unchecked against measurements", "r²SCAN": -4.63, "RPBE": -4.62, "PBEsol": -4.48}], "agreement": {"margin": 0.1, "all methods": {"on_each_member's_sign": {"agree": 5, "disagree": 0}, "on_each_pair's_order": {"agree": 9, "disagree": 1}}, "RPBE against r²SCAN": {"on_each_member's_sign": {"agree": 5, "disagree": 0}, "on_each_pair's_order": {"agree": 9, "disagree": 1}, "mean_difference": 0.08, "mean_absolute_difference_as_percent_of_the_mean_size": 1.4, "mean_absolute_difference_in_changes_between_members_as_percent_of_their_mean_size": 6.6}, "PBEsol against r²SCAN": {"on_each_member's_sign": {"agree": 5, "disagree": 0}, "on_each_pair's_order": {"agree": 9, "disagree": 1}, "mean_difference": 0.322, "mean_absolute_difference_as_percent_of_the_mean_size": 4.4, "mean_absolute_difference_in_changes_between_members_as_percent_of_their_mean_size": 8.4}}}, {"quantity": "shift from the substrate's own line, of a surface atom that the species has changed, in eV", "methods_and_checks": ["Plane-wave PAW DFT in VASP 6.6.1, as the difference of total energies with and without a core hole, corrected on a surface for the hole's periodic images. Each functional takes the same structure, which r²SCAN+rVV10 in our DFT code relaxed, mostly from a learned potential's proposal. Each element's binding energies are tied to one measured line, so the functionals' agreement on their size shows little, and it's their changes between members that test them. The runs have a frozen core, and on our test molecules r²SCAN's 2p shifts of Al, Si, P and S were on average 6 to 7% larger than all-electron PySCF's, by up to 0.6 eV, and some metals' were off by as large a share or more. A small shift whose initial- and final-state parts nearly cancel can be off by a larger one. A member with unlike atoms of an element gives the sort that its note names. Unless the quantity names an element, that atom can be of another element from one member to the next, as the one that binds comes first. Outside metals each face has its own zero, its vacuum level, so a change of binding energy between faces includes that of their potentials, and spectra wouldn't show it as it stands. Members can differ in their site and coverage, and their own records have the known errors."], "members": [{"member": "F2", "note": "3d5/2 of surface Rh bonded to 9 Rh, and to F of the species; its sort is unchecked against measurements", "r²SCAN": -0.38, "RPBE": -0.39, "PBEsol": -0.37}, {"member": "NF3", "note": "3d5/2 of surface Rh bonded to 9 Rh, and to N of the species; its sort is unchecked against measurements", "r²SCAN": 0.06, "RPBE": 0.03, "PBEsol": 0.01}, {"member": "SF6", "note": "3d5/2 of surface Rh bonded to 9 Rh, and to F of the species; its sort is unchecked against measurements", "r²SCAN": -0.37, "RPBE": -0.38, "PBEsol": -0.36}, {"member": "ClF3", "note": "3d5/2 of surface Rh bonded to 9 Rh, and to F of the species; its sort is unchecked against measurements", "r²SCAN": -0.31, "RPBE": -0.32, "PBEsol": -0.31}, {"member": "XeF2", "note": "3d5/2 of surface Rh bonded to 9 Rh, and to F of the species; its sort is unchecked against measurements", "r²SCAN": -0.39, "RPBE": -0.4, "PBEsol": -0.38}], "agreement": {"margin": 0.1, "all methods": {"on_each_member's_sign": {"agree": 4, "disagree": 0, "too_close_to_tell": 1}, "on_each_pair's_order": {"agree": 4, "disagree": 0, "too_close_to_tell": 6}}, "RPBE against r²SCAN": {"on_each_member's_sign": {"agree": 4, "disagree": 0, "too_close_to_tell": 1}, "on_each_pair's_order": {"agree": 4, "disagree": 0, "too_close_to_tell": 6}, "mean_difference": -0.014, "mean_absolute_difference_as_percent_of_the_mean_size": 4.6, "mean_absolute_difference_in_changes_between_members_as_percent_of_their_mean_size": 4.1}, "PBEsol against r²SCAN": {"on_each_member's_sign": {"agree": 4, "disagree": 0, "too_close_to_tell": 1}, "on_each_pair's_order": {"agree": 4, "disagree": 0, "too_close_to_tell": 6}, "mean_difference": -0.004, "mean_absolute_difference_as_percent_of_the_mean_size": 5.3, "mean_absolute_difference_in_changes_between_members_as_percent_of_their_mean_size": 13.4}}}]}